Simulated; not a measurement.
{"formula": "LaGaC", "space_group": "C2/m", "property": "plasma frequency and Fermi velocity", "method": {"name": "r²SCAN", "program": "The DFT code and BoltzTraP2 26.3.1", "known_error": "In our tests on 28 metals, its plasma frequencies missed the measured ones by 13% in the median and were mostly too high, most of all in the magnets Fe and FeSn, at 1.7 and 2.6 times the measured."}, "notes": ["BoltzTraP2 interpolated the bands from 1214 irreducible k-points. The sums over the Fermi surface are at 300 K, without spin–orbit coupling. The plasma frequency is Drude's, unscreened. All electrons are taken to have one mean free path λ, which isn't calculated. Correlations that make electrons heavier are left out."], "values": {"plasma_frequency_eV": 2.79, "rms_fermi_velocity_1e5_m_per_s": 5.36, "resistivity_times_mean_free_path_1e-16_ohm_m2": 35.2, "lowest_plasma_frequency_eV": 2.2, "highest_plasma_frequency_eV": 3.07, "resistivity_times_mean_free_path_along_best_axis_1e-16_ohm_m2": 29.9, "resistivity_times_mean_free_path_along_worst_axis_1e-16_ohm_m2": 51.3}, "structure": {"cell": {"a": 7.548, "b": 4.166, "c": 8.055, "beta": 104.08}, "sites": [["La", "4i", 0.0811, 0, 0.2998], ["Ga", "4i", 0.3336, 0, 0.9894], ["C", "4i", 0.4141, 0, 0.4602]], "relaxed_in": "r²SCAN", "starting_structure": "a calculated one from the Alexandria database"}, "ground_state": {"method": "r²SCAN", "program": "dft", "energy_above_hull_meV_per_atom": 0, "magnetic_order": "none"}, "notes_on_the_results": {"notes": ["The plasma frequency is 3.07 eV along b, 3.02 at 13° from the normal to the bc plane and 2.20 at 13° from c, with a root mean square of 2.79. On their own k-mesh, these sums have 0.21 states per eV and atom at the Fermi level.", "The resistivity times λ is 29.9 × 10⁻¹⁶ Ω m² along b, 31.0 at 9° from the normal to the bc plane and 51.3 at 9° from c, with a harmonic mean of 35.2."]}, "run_times": {"this_property": ["r²SCAN single point with band energies (6 atoms, 384 k-points, bands at 164 k-points): 19 s on 4 vCPUs (AMD EPYC).", "r²SCAN single point with band energies, 4 runs (6 atoms, 384 k-points): from 10 s (bands at 320 k-points) to 18 s (bands at 1,214 k-points) on 16 vCPUs (AMD EPYC), summing to 49 s.", "BoltzTraP2, band interpolation and Boltzmann transport, 3 runs (6 atoms, 5 bands): from 5 s (164 irreducible k-points) to 7 s (1,214 irreducible k-points) on 4 vCPUs (AMD EPYC), summing to 17 s.", "Together these used 15 vCPU-minutes."]}}